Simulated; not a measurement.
{"formula": "Ca2CrRuO6", "space_group": "C2/m", "property": "orbital make-up of the electronic states", "method": {"name": "r²SCAN+U (U = 1 eV on Cr), with Löwdin's projections of the states", "program": "our DFT code", "known_error": "In our tests on eleven compounds of Cr to Ni, VASP's U, which acts on other orbitals than our DFT code's, gave the d states 1 to 9 points more of the valence edge, in one made the lowest empty state another band's, and moved the d states' centre up by up to 0.4 eV and the anion's p down by up to 0.6 in the five where those were compared, while another choice of orbitals often changes a share by 10 to 60% of itself."}, "notes": ["Our DFT code projects the states on free atoms' orbitals, made orthogonal by Löwdin's method, and our own script averages over energy, so counts and shares are approximate.", "A shell's centre is the mean energy of the middle 80% of its filled states, over all its element's atoms, and its marks are the means around their 10% and 90% points. Its count includes its share of the bonds, so a formally empty shell has one too.", "What a shell has below the lowest energy that is counted, as in the 2s bands of N, O and F, is left out, so its count can be short.", "Energies are from the valence-band top, and states are counted down to −12 eV. A shell may have gaps between its marks, so its centre is a mean and needn't be a level. Weight in a distant band can pull a mark far out, and the centre too.", "The U lowers the filled states of the shell that it acts on and raises the empty ones, so these figures depend on its size.", "The shares of the highest filled and the lowest empty state are means over any states that are degenerate with them. Those within 0.3 eV can differ, since a flatter band nearby can outweigh that state.", "The rest of the states lies in shells that aren't named, such as most elements' outer s, or in no orbital, as between the atoms. Most metals' empty p shells aren't projected on, so their neighbours' counts and shares take in part of that weight.", "The empty d shell of Ca is projected on for the shares, and not for the counts.", "The d shell of Ca is wide enough to take in part of the neighbours' states, so its weight in the filled states can be too high.", "The remaining notes are on the crystal's structure and ground state.", "r²SCAN+U can choose the wrong magnetic order, or give one to a crystal that really has none."], "caution": "The crystal's structure or ground state is in some doubt; see the notes after the results.", "structure": {"cell": {"a": 9.318, "b": 5.39, "c": 5.431, "beta": 125.6}, "sites": [["Ca", "4i", 0.2502, 0, 0.7369], ["Cr", "2a", 0, 0, 0], ["Ru", "2d", 0, 0.5, 0.5], ["O", "4i", 0.2512, 0, 0.1624], ["O", "8j", 0.0488, 0.2502, 0.2996]], "relaxed_in": "r²SCAN+U (U = 1 eV on Cr)", "starting_structure": "a calculated one from the Alexandria database"}, "values": {"filled_shells": {"Cr 3d": {"electrons_per_atom": 4.1, "centre_eV": -2.7, "lower_mark_eV": -5.7, "upper_mark_eV": -0.2}, "Ru 4d": {"electrons_per_atom": 5.6, "centre_eV": -4.57, "lower_mark_eV": -6.5, "upper_mark_eV": -0.6}, "O 2p": {"electrons_per_atom": 5.1, "centre_eV": -3.38, "lower_mark_eV": -6.0, "upper_mark_eV": -1.1}}, "shares_within_0.3_eV_of_the_valence_band_top_percent": {"O 2p": 46, "Cr 3d": 39, "Ru 4d": 10, "Ca 3d": 2, "the rest": 3}, "shares_within_0.3_eV_of_the_conduction_band_bottom_percent": {"Ru 4d": 57, "O 2p": 26, "Cr 3d": 9, "Ca 3d": 3, "the rest": 5}, "shares_of_the_highest_filled_state_percent": {"Cr 3d": 51, "O 2p": 44, "Ca 3d": 3, "the rest": 2}, "shares_of_the_lowest_empty_state_percent": {"Ru 4d": 46, "Cr 3d": 28, "O 2p": 17, "Ca 3d": 1, "the rest": 8}}, "ground_state": {"method": "r²SCAN+U", "program": "our DFT code", "energy_above_hull_meV_per_atom": 17, "magnetic_order": "ferrimagnetic"}, "notes_on_the_results": {"notes": ["The remaining notes are on the crystal's structure and ground state.", "The crystal lies 17 meV per atom above another structure of this formula, one built by analogy with a form of Ca₂FeRuO₆, in space group P2_1/c.", "The crystal has moments on Ru, which has no U, and in our tests on such compounds the gap in r²SCAN+U was typically a third of HSE06's.", "The ground state leaves out spin–orbit coupling, which is strong on Ru, and can change or remove the moments, and with them the order and any gap."]}, "run_times": {"this_property": ["Our DFT code, r²SCAN+U single point with density of states, 2 runs (10 atoms, 8×8×8 k-mesh, 15×15×15 k-mesh for the density of states, spin-polarised): 1.9 to 2.5 min each on 16 vCPUs (Intel Xeon).", "Of these, the runs added for the analysis of the shells (methods run: r²SCAN+U) used 31 vCPU-minutes.", "Of these, the runs added for the analysis of the band edges (methods run: r²SCAN+U) used 39 vCPU-minutes.", "A calculation may also rest on runs that weren't added for it."]}}